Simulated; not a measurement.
{"formula": "Hf2Pd9Sb", "space_group": "P4/mmm", "property": "electric field gradients and quadrupole couplings", "method": {"name": "r²SCAN", "program": "our DFT code", "known_error": "In our tests on 74 crystals, 83 quadrupole couplings of various elements lay typically 10% from the measured ones, and within 25% four times in five, though small ones can be far off."}, "notes": ["The gradients are for atoms at rest. Vzz is the tensor's principal value of largest size. A coupling is the size of eQVzz/h, for the isotope's tabulated quadrupole moment Q (Stone, IAEA, INDC(NDS)-0833, 2021). A site's number counts its element's sites in the structure's order.", "Spin–orbit coupling is left out, which can move the gradients at and beside Hf and Sb. In our tests it moved some heavy elements' by next to nothing, and Bi's in Bi₂Se₃ by over half."], "caution": "Some of these results are doubtful; see the notes after them.", "values": {"sites": {"Hf": {"Vzz_1e21_V_per_m2": -1.11, "asymmetry": 0.0, "isotope": "177Hf", "quadrupole_coupling_size_MHz": 90.8, "highest_NQR_line_MHz": 19.5}, "Pd1": {"Vzz_1e21_V_per_m2": -7.68, "asymmetry": 0.0, "isotope": "105Pd", "quadrupole_coupling_size_MHz": 123, "highest_NQR_line_MHz": 36.8}, "Pd2": {"Vzz_1e21_V_per_m2": -9.54, "asymmetry": 0.32, "isotope": "105Pd", "quadrupole_coupling_size_MHz": 152, "highest_NQR_line_MHz": 44.8}, "Pd3": {"Vzz_1e21_V_per_m2": -10.1, "asymmetry": 0.0, "isotope": "105Pd", "quadrupole_coupling_size_MHz": 161, "highest_NQR_line_MHz": 48.4}, "Pd4": {"Vzz_1e21_V_per_m2": -9.57, "asymmetry": 0.3, "isotope": "105Pd", "quadrupole_coupling_size_MHz": 153, "highest_NQR_line_MHz": 45.1}, "Sb": {"Vzz_1e21_V_per_m2": 5.76, "asymmetry": 0.0, "Vzz_axis": "along c", "isotope": "121Sb", "quadrupole_coupling_size_MHz": 75.6, "highest_NQR_line_MHz": 22.7}}}, "structure": {"cell": {"a": 3.99, "c": 12.019}, "sites": [["Hf", "2g", 0, 0, 0.3345], ["Pd", "1c", 0.5, 0.5, 0], ["Pd", "2e", 0, 0.5, 0.5], ["Pd", "2h", 0.5, 0.5, 0.3355], ["Pd", "4i", 0, 0.5, 0.1725], ["Sb", "1a", 0, 0, 0]], "relaxed_in": "r²SCAN", "starting_structure": "a calculated one from the Alexandria database"}, "ground_state": {"method": "r²SCAN", "program": "our DFT code", "energy_above_hull_meV_per_atom": 18, "magnetic_order": "none"}, "notes_on_the_results": {"notes": ["By Löwdin's projections, Sb's p orbital along the axis of Vzz holds 1.07 electrons, and the two across it 1.11 each on average. These counts move charge from anions to cations, so they compare only between sites with like neighbours, and to about 0.03 electron. In our tests an imbalance of under 0.2 electron followed the gradient poorly.", "The gradient at Pd1, Pd2, Pd3 and Pd4 is what is left of large parts that cancel. In our repeats of gradients over 0.3 × 10²¹ V/m² that passed our other checks, our DFT code's and VASP's sizes differed by over a quarter at 3 of 36 sites of Pd and 12 of 55 of Pt.", "At Hf, Pd1, Pd2, Pd3 and Pd4, a coarser mesh of k-points may change the gradient by up to a quarter, or by 0.04 × 10²¹ V/m² where it is small."]}, "run_times": {"this_property": ["Our DFT code, r²SCAN single point with electric field gradients (12 atoms, 968 k-points): 27 s on 16 vCPUs (Intel Xeon).", "Our DFT code, r²SCAN single point with electric field gradients (12 atoms, 486 k-points): 57 s on 4 vCPUs (Intel Xeon).", "Our DFT code, r²SCAN single point (12 atoms, 486 k-points): 78 s on 4 vCPUs (Intel Xeon).", "Together these used 16 vCPU-minutes."]}}